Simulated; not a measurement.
{"formula": "C12H15Cl2NO2S", "space_group": "Cc", "property": "refractive index and optical absorption", "method": {"name": "r²SCAN+rVV10 by independent particles, moved to HSE06's gap, without excitons, local fields, phonons or spin–orbit coupling", "program": "dft", "known_error": "In our tests on three crystals of molecules or rare-gas atoms the refractive index was 6 to 9% too high, partly because their relaxed cells are denser than the measured ones."}, "notes": ["The onsets rest on HSE06's gap, which is too narrow in such crystals, and leave out excitons, which lower a real edge and so take back much of that error, or reverse it. In our two tests, that gap lay 0.3 and 0.4 eV above the measured edge of absorption.", "Coordinates of k are in the reciprocal axes of the conventional cell.", "The remaining notes are on the crystal's structure and ground state.", "In a crystal of molecules, the gap in r²SCAN+rVV10 was typically 35 to 45% narrower than by G₀W₀ in our tests."], "structure": {"cell": {"a": 17.308, "b": 10.327, "c": 8.165, "beta": 112.45}, "sites": [["C", "4a", 0, 0.0558, 0], ["C", "4a", 0.0233, 0.2337, 0.2254], ["C", "4a", 0.0802, 0.0954, 0.9768], ["C", "4a", 0.1052, 0.2692, 0.2061], ["C", "4a", 0.1426, 0.153, 0.148], ["C", "4a", 0.2077, 0.3142, 0.8427], ["C", "4a", 0.2136, 0.2214, 0.7253], ["C", "4a", 0.2794, 0.352, 0.9837], ["C", "4a", 0.2906, 0.1675, 0.7483], ["C", "4a", 0.3566, 0.2984, 1.0096], ["C", "4a", 0.3625, 0.2056, 0.8912], ["C", "4a", 0.4609, 0.3286, 0.5568], ["H", "4a", 0.0145, -0.0209, 0.1004], ["H", "4a", 0.0365, 0.1666, 0.3365], ["H", "4a", 0.0654, 0.1667, 0.8696], ["H", "4a", 0.092, 0.3465, 0.1069], ["H", "4a", 0.1083, 0.0123, 0.9372], ["H", "4a", 0.1489, 0.3093, 0.3313], ["H", "4a", 0.1603, 0.0787, 0.2516], ["H", "4a", 0.1475, 0.3564, 0.8227], ["H", "4a", 0.1578, 0.1918, 0.615], ["H", "4a", 0.2003, 0.1813, 0.1329], ["H", "4a", 0.4123, 0.3267, 0.1209], ["H", "4a", 0.4046, 0.3577, 0.5782], ["H", "4a", 0.4418, 0.2554, 0.4516], ["H", "4a", 0.4545, 0.4855, 0.3775], ["H", "4a", 0.4647, 0.0816, 0.6728], ["O", "4a", 0.0197, 0.2943, 0.583], ["O", "4a", 0.4508, -0.0036, 0.9551], ["N", "4a", 0.4886, 0.1485, 0.7712], ["S", "4a", 0.4621, 0.1334, 0.9367], ["Cl", "4a", 0.2718, 0.4672, 0.131], ["Cl", "4a", 0.2952, 0.055, 0.5957]], "relaxed_in": "r²SCAN+rVV10", "starting_structure": "a measured one from the Crystallography Open Database"}, "values": {"refractive_index_at_long_wavelengths": 1.7, "electronic_permittivity": 2.89, "refractive_index_at_589_nm": 1.73, "refractive_index_at_589_nm_by_polarisation": {"along b": 1.72, "nearly perpendicular to the ab plane": 1.73, "at 6° from a": 1.75}, "birefringence_at_long_wavelengths": 0.021, "birefringence_at_589_nm": 0.026, "abbe_number": 30, "onset_of_direct_absorption_at_1_per_μm_eV": 4.83, "onset_above_band_gap_eV": 0.02, "onset_of_direct_absorption_at_10_per_μm_eV": 4.84, "direct_absorption_at_589_nm_per_μm": 0, "efficiency_of_an_ideal_solar_cell_0.5_μm_thick_by_direct_absorption_percent": 0.0}, "ground_state": {"method": "r²SCAN+rVV10", "program": "dft", "energy_above_hull_meV_per_atom": 223, "magnetic_order": "none"}, "notes_on_the_results": {"notes": ["Every transition is moved up by 0.83 eV, which makes the least direct gap 4.83 eV, as in HSE06. That is also its band gap, to within 0.02 eV.", "The transition across r²SCAN+rVV10's least direct gap, at a point near k = (0.05, 0.26, 0.03), is weak: its Kane energy 2|p|²/m is 0.40 eV, as a mean over polarisations. The first transition at that point whose mean Kane energy is 1 eV or more lies 0.49 eV higher. But absorption is strong just above that gap, so the transition across the least direct gap doesn't describe the edge.", "The polarisations' onsets lie close together: their spread, from where one reaches 1 per μm to where all do, is 0.01 eV.", "Up to 12 eV, the mean ε₂, smoothed by 0.1 eV, has peaks of 3.7 at 5.3 eV, 1.9 at 5.9 eV, 1.6 at 6.3 eV and 3.5 at 10.5 eV.", "The remaining notes are on the crystal's structure and ground state.", "Its volume ends 6% smaller than in the measured structure from which it began. The calculation leaves out thermal and zero-point expansion."]}, "run_times": {"this_property": ["HSE06 single point with band energies (66 atoms, 9 k-points, bands at 7 k-points): 47 s on 16 vCPUs (AMD EPYC).", "r²SCAN+rVV10 single point with independent-particle optics (66 atoms, 30 k-points, 262 bands, k·p interpolation between the k-points): 89 s on 16 vCPUs (Intel Xeon).", "r²SCAN+rVV10 single point with independent-particle optics (66 atoms, 30 k-points, 1 k-point for the optics, 101 empty bands): 45 s on 16 vCPUs (AMD EPYC).", "Together these used 48 vCPU-minutes."]}}